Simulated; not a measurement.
{"formula": "CaMg(AsO4)F", "space_group": "C2/c", "property": "orbital make-up of the electronic states", "method": {"name": "r²SCAN, with Löwdin's projections of the states", "program": "our DFT code", "known_error": "In our tests on 61 crystals, our DFT code and VASP agreed within 0.05 eV on a centre and 1 point on a share nine times in ten, but another choice of orbitals often changes a share by 10 to 60% of itself, and typically moves a centre by 0.1 eV, or by 0.3 for an early metal's d and 0.7 for a metal's p."}, "notes": ["Our DFT code projects the states on free atoms' orbitals, made orthogonal by Löwdin's method, and our own script averages over energy, so counts and shares are approximate.", "A shell's centre is the mean energy of the middle 80% of its filled states, over all its element's atoms, and its marks are the means around their 10% and 90% points. Its count includes its share of the bonds, so a formally empty shell has one too.", "What a shell has below the lowest energy that is counted, as in the 2s bands of N, O and F, is left out, so its count can be short.", "Energies are from the valence-band top, and states are counted down to −12 eV, or −17 for As 4s. A shell may have gaps between its marks, so its centre is a mean and needn't be a level. Weight in a distant band can pull a mark far out, and the centre too.", "The shares of the highest filled and the lowest empty state are means over any states that are degenerate with them. Those within 0.3 eV can differ, since a flatter band nearby can outweigh that state.", "The empty d shell of Ca is projected on for the shares, and not for the counts.", "The d shell of Ca is wide enough to take in part of the neighbours' states, so its weight in the filled states can be too high.", "The remaining notes are on the crystal's structure and ground state.", "The gap in r²SCAN is typically 20 to 30% too narrow, by our tests."], "caution": "Some of these results are doubtful; see the notes after them.", "values": {"filled_shells": {"As 4s": {"electrons_per_atom": 0.5, "centre_eV": -7.63, "lower_mark_eV": -7.8, "upper_mark_eV": -7.3}, "As 4p": {"electrons_per_atom": 1.2, "centre_eV": -4.06, "lower_mark_eV": -4.7, "upper_mark_eV": -2.7}, "O 2p": {"electrons_per_atom": 5.1, "centre_eV": -1.76, "lower_mark_eV": -4.9, "upper_mark_eV": -0.3}, "F 2p": {"electrons_per_atom": 5.8, "centre_eV": -3.1, "lower_mark_eV": -4.2, "upper_mark_eV": -1.7}}, "shares_within_0.3_eV_of_the_valence_band_top_percent": {"O 2p": 96, "Ca 3d": 2, "F 2p": 1, "the rest": 1}, "shares_within_0.3_eV_of_the_conduction_band_bottom_percent": {"As 4s": 19, "O 2p": 18, "Ca 3d": 1, "the rest": 61}, "shares_of_the_highest_filled_state_percent": {"O 2p": 96, "Ca 3d": 2, "F 2p": 1, "the rest": 1}, "shares_of_the_lowest_empty_state_percent": {"As 4s": 18, "O 2p": 16, "Ca 3d": 1, "the rest": 65}}, "structure": {"cell": {"a": 6.698, "b": 8.944, "c": 7.066, "beta": 113.42}, "sites": [["Ca", "4e", 0, 0.3322, 0.25], ["Mg", "4a", 0, 0, 0], ["As", "4e", 0, 0.6787, 0.25], ["O", "8f", 0.1133, 0.2151, 0.6203], ["O", "8f", 0.179, 0.4379, 0.9231], ["F", "4e", 0, 0.0818, 0.25]], "relaxed_in": "r²SCAN", "starting_structure": "a measured one from the Crystallography Open Database"}, "ground_state": {"method": "r²SCAN", "program": "our DFT code", "energy_above_hull_meV_per_atom": 0, "magnetic_order": "none"}, "notes_on_the_results": {"notes": ["The rest of the states lies in shells that aren't named, such as most elements' outer s, or in no orbital, as between the atoms. At the conduction-band bottom it is so large that the named shells are a poor description. Most metals' empty p shells aren't projected on, so their neighbours' counts and shares take in part of that weight."]}, "run_times": {"this_property": ["Our DFT code, r²SCAN single point with density of states, 2 runs (16 atoms, 100 k-points, 1,089-point k-mesh for the density of states): 15 to 17 s each on 16 vCPUs (AMD EPYC).", "Of these, the runs added for the analysis of the shells used 4.5 vCPU-minutes.", "Of these, the runs added for the analysis of the band edges used 4.0 vCPU-minutes."]}}